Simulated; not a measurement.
{"formula": "VPtGa", "space_group": "P2_1/m", "property": "electric field gradients and quadrupole couplings", "method": {"name": "r²SCAN", "program": "dft", "known_error": "These runs use the DFT code's usual PAW data, as the ground state did."}, "notes": ["The gradients are for atoms at rest. Vzz is the tensor's principal value of largest size. A coupling is the size of eQVzz/h, for the isotope's tabulated quadrupole moment Q (Stone, IAEA, INDC(NDS)-0833, 2021).", "Spin–orbit coupling is left out, which can move the gradients at and beside Pt. In our tests it moved some heavy elements' by next to nothing, and Bi's in Bi₂Se₃ by over half.", "We haven't compared a gradient at Pt with measurement, so the known error doesn't cover it.", "The gradients are those of the magnetic state, whose order, uneven filling of the orbitals or slight distortion can give a site a gradient or an asymmetry that the structure's symmetry forbids. Where it makes a site's atoms differ, the largest is given. An NQR line leaves out the hyperfine field of that order, which would split it."], "caution": "Some of these results are doubtful; see the notes after them.", "values": {"sites": {"V": {"Vzz_1e21_V_per_m2": -0.51, "asymmetry": 0.29, "isotope": "51V", "quadrupole_coupling_size_MHz": 0.643, "highest_NQR_line_MHz": 0.137}, "Pt": {"Vzz_1e21_V_per_m2": -21.5, "asymmetry": 0.06, "Vzz_axis": "at 21° to its shortest bond (to Ga)"}, "Ga": {"Vzz_1e21_V_per_m2": -5.34, "asymmetry": 0.01, "isotope": "69Ga", "quadrupole_coupling_size_MHz": 22.1, "highest_NQR_line_MHz": 11.0}}}, "structure": {"cell": {"a": 3.805, "b": 3.595, "c": 6.52, "beta": 100.7}, "sites": [["V", "2e", 0.248, 0.25, 0.0039], ["Pt", "2e", 0.6555, 0.25, 0.6763], ["Ga", "2e", 0.8517, 0.25, 0.3182]], "relaxed_in": "r²SCAN", "starting_structure": "a calculated one from the Alexandria database"}, "ground_state": {"method": "r²SCAN", "program": "dft", "energy_above_hull_meV_per_atom": 59, "magnetic_order": "antiferromagnetic"}, "notes_on_the_results": {"notes": ["By Löwdin's projections in the DFT code, Pt's d orbitals hold 8.97 electrons, and dxy + dx²−y² − (dxz + dyz)/2 − dz² is +0.02, with z along the axis of Vzz. These counts move charge from anions to cations, so they compare only between sites with like neighbours, and to about 0.03 electron. A positive imbalance makes Vzz more positive, but uneven p orbitals, which aren't counted, often outweigh it.", "The gradient at Pt is what is left of large parts that cancel.", "At V and Ga, a coarser mesh of k-points may change the gradient by up to a quarter, or by 0.04 × 10²¹ V/m² where it is small.", "The remaining notes are on the crystal's structure and ground state.", "The crystal lies 59 meV per atom above another structure of this formula, one built by analogy with a form of MnPtGa, in space group P6_3/mmc.", "Only some starts reach its moments, and DFT often gives such a metal moments that the real one lacks, so this one's may not be real."]}, "run_times": {"this_property": ["r²SCAN single point with electric field gradients (12 atoms, 1,144 k-points, spin-polarised): 69 s on 16 vCPUs (Intel Xeon).", "r²SCAN single point with electric field gradients on a coarser k-mesh as a check (12 atoms, 528 k-points, spin-polarised): 48 s on 16 vCPUs (Intel Xeon).", "r²SCAN single point (12 atoms, 528 k-points, spin-polarised): 42 s on 16 vCPUs (AMD EPYC).", "Together these used 42 vCPU-minutes."]}}